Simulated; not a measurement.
{"formula": "YBi(PO4)2", "space_group": "I-4m2", "property": "phonon spectrum", "method": {"name": "harmonic phonons by finite displacements in r²SCAN", "program": "The DFT code for the forces and phonopy 4.13 for the interpolation, with our own scripts for the force constants and sums", "known_error": "In our tests of r²SCAN on insulators without moments, the highest optical frequency at Γ, without any longitudinal shift, was typically 1.3% from the measured one (91 crystals) and the entropy at 298 K 1.2% (62), with nine in ten within about 6 and 4%, but one soft polar mode was 30% too low."}, "notes": ["The force constants are from frozen waves at 4 distinct wavevectors, on a superlattice that is at least 11 Å across.", "The LO–TO splitting is from Born charges and ε∞ found by perturbation theory with r²SCAN.", "The optical frequencies at Γ are without the shift of the longitudinal modes.", "The sums over the modes are given whether or not the crystal survives to each temperature, and leave out anharmonicity and thermal expansion.", "An instability between the calculated wavevectors could be missed, as could a weak one to a uniform strain.", "The Debye temperature is that of a Debye spectrum with the same mean frequency, and can lie far from the usual one, which rests on the sound waves.", "The dispersion's lines are in the reciprocal axes of the conventional cell, and run from Γ up to the wave that doubles the primitive cell. A point with * is interpolated, which is least sure for the lowest branches, and can make a real mode imaginary. At ζ = 0 the longitudinal modes have their shift for that direction.", "Wavevectors q are in the reciprocal axes of the conventional cell.", "The vibrations are calculated without spin–orbit coupling, which can shift them with such heavy atoms.", "The remaining notes are on the crystal's structure and ground state.", "With spin–orbit coupling a gap in r²SCAN is usually too narrow, so it needn't be nearer the real one than the gap without."], "values": {"has_imaginary_modes": false, "highest_frequency_cm-1": 1167, "optical_frequencies_at_gamma_cm-1": [100, 119, 123, 123, 143, 143, 199, 199, 211, 233, 268, 268, 279, 298, 298, 316, 396, 477, 506, 506, 535, 555, 555, 594, 631, 959, 961, 961, 979, 981, 981, 1011, 1055], "highest_longitudinal_frequency_at_gamma_cm-1": 1167, "frequencies_at_zone_boundary_cm-1": {"q = (0, 0, 1)": [47, 47, 88, 118, 118, 132, 170, 172, 172, 185, 185, 201, 216, 272, 272, 278, 291, 291, 338, 362, 504, 505, 505, 513, 563, 563, 599, 637, 956, 956, 957, 972, 993, 993, 1054, 1100], "q = (1/2, 0, 1/2)": [68, 96, 115, 118, 136, 149, 157, 167, 192, 195, 212, 225, 248, 255, 284, 292, 309, 315, 333, 376, 451, 495, 507, 532, 540, 555, 631, 654, 956, 964, 968, 981, 988, 996, 1029, 1132], "q = (1/2, 1/2, 0)": [75, 81, 116, 116, 139, 142, 167, 174, 182, 195, 196, 211, 221, 275, 280, 282, 287, 298, 343, 370, 502, 513, 524, 533, 542, 549, 600, 635, 956, 963, 975, 981, 1016, 1040, 1043, 1062]}, "dispersion_cm-1": {"(ζ, 0, 0)": {"ζ = 0": [0, 0, 0, 100, 119, 123, 127, 143, 165, 199, 211, 233, 252, 268, 279, 280, 298, 316, 324, 396, 477, 506, 519, 535, 555, 556, 594, 631, 959, 961, 978, 979, 981, 1011, 1055, 1092], "ζ = 1/2*": [35, 75, 104, 119, 121, 141, 152, 165, 171, 195, 202, 205, 233, 267, 270, 284, 289, 302, 333, 377, 497, 510, 516, 529, 548, 560, 600, 637, 956, 960, 967, 985, 990, 1025, 1044, 1089], "ζ = 1": [47, 47, 88, 118, 118, 132, 170, 172, 172, 185, 185, 201, 216, 272, 272, 278, 291, 291, 338, 362, 504, 505, 505, 513, 563, 563, 599, 637, 956, 956, 957, 972, 993, 993, 1054, 1100]}, "(ζ, ζ, 0)": {"ζ = 0": [0, 0, 0, 100, 119, 123, 127, 143, 165, 199, 211, 233, 252, 268, 279, 280, 298, 316, 324, 396, 477, 506, 519, 535, 555, 556, 594, 631, 959, 961, 978, 979, 981, 1011, 1055, 1092], "ζ = 1/4*": [62, 65, 82, 111, 114, 131, 148, 162, 174, 196, 204, 220, 237, 269, 282, 282, 291, 310, 328, 385, 490, 517, 522, 530, 542, 556, 598, 633, 954, 970, 971, 978, 1007, 1013, 1048, 1083], "ζ = 1/2": [75, 81, 116, 116, 139, 142, 167, 174, 182, 195, 196, 211, 221, 275, 280, 282, 287, 298, 343, 370, 502, 513, 524, 533, 542, 549, 600, 635, 956, 963, 975, 981, 1016, 1040, 1043, 1062]}, "(0, 0, ζ)": {"ζ = 0": [0, 0, 0, 100, 123, 123, 132, 143, 143, 199, 199, 211, 262, 268, 268, 298, 298, 316, 388, 396, 477, 506, 506, 535, 555, 555, 614, 647, 959, 961, 961, 979, 981, 981, 1034, 1167], "ζ = 1/2*": [66, 66, 115, 115, 129, 136, 151, 151, 195, 195, 205, 216, 246, 246, 268, 307, 320, 320, 324, 383, 459, 498, 502, 502, 554, 554, 635, 653, 960, 963, 963, 976, 982, 982, 1022, 1153], "ζ = 1": [47, 47, 88, 118, 118, 132, 170, 172, 172, 185, 185, 201, 216, 272, 272, 278, 291, 291, 338, 362, 504, 505, 505, 513, 563, 563, 599, 637, 956, 956, 957, 972, 993, 993, 1054, 1100]}}, "density_of_states": {"bin_width_cm-1": 100, "percent_of_modes": [6, 22, 17, 10, 4, 13, 5, 0, 0, 14, 6, 2]}, "mean_frequency_cm-1": 460, "mean_frequency_by_element_cm-1": {"Y": 185, "Bi": 110, "P": 637, "O": 493}, "debye_temperature_of_the_mean_frequency_K": 882, "widest_gap_cm-1": 298, "branch_groups": [{"branches": 20, "range_cm-1": [0, 396], "kinetic_energy_percent": {"O": 60, "Bi": 15, "Y": 15}}, {"branches": 6, "range_cm-1": [450, 563], "kinetic_energy_percent": {"O": 84, "P": 16}}, {"branches": 2, "range_cm-1": [594, 654], "kinetic_energy_percent": {"O": 72, "P": 27}}, {"branches": 8, "range_cm-1": [952, 1167], "kinetic_energy_percent": {"O": 68, "P": 32}}], "zero_point_energy_meV_per_atom": 85.5, "vibrational_free_energy_meV_per_atom": {"50 K": 85, "100 K": 84, "200 K": 75, "298 K": 60, "600 K": -18, "1000 K": -175}, "vibrational_entropy_J_per_K_mol_atoms": {"50 K": 1.2, "100 K": 4.6, "200 K": 11.7, "298 K": 17.8, "600 K": 31.4, "1000 K": 43.1}, "isochoric_heat_capacity_J_per_K_mol_atoms": {"50 K": 2.7, "100 K": 7.4, "200 K": 13.3, "298 K": 16.9, "600 K": 21.8, "1000 K": 23.7}, "isochoric_specific_heat_at_298_K_J_per_g_K": 0.415, "mean_on_site_force_constant_N_per_m": {"Y": 216, "Bi": 204, "P": 971, "O": 319}, "rms_displacement_along_one_axis_at_298_K_Å": {"Y": 0.07, "Bi": 0.072, "P": 0.066, "O": 0.09}, "rms_displacement_along_one_axis_at_0_K_Å": {"Y": 0.035, "Bi": 0.03, "P": 0.039, "O": 0.058}, "rms_displacement_by_axis_at_298_K_Å": {"Y": {"c": 0.058, "perpendicular to c": 0.075}, "Bi": {"c": 0.061, "perpendicular to c": 0.077}, "P": {"c": 0.052, "perpendicular to c": 0.071}, "O": {"c": 0.074, "perpendicular to c": 0.097}}}, "structure": {"cell": {"a": 7.015, "c": 6.11}, "sites": [["Y", "2a", 0, 0, 0], ["Bi", "2c", 0, 0.5, 0.25], ["P", "2b", 0, 0, 0.5], ["P", "2d", 0, 0.5, 0.75], ["O", "8i", 0.1696, 0, 0.6606], ["O", "8i", 0.3247, 0, 0.0966]], "relaxed_in": "r²SCAN", "starting_structure": "a calculated one, made by putting other elements into a structure from the Materials Project or the Crystallography Open Database and relaxing it with the learned potential PET-OMat"}, "ground_state": {"method": "r²SCAN", "program": "dft", "energy_above_hull_meV_per_atom": 22, "magnetic_order": "none"}, "notes_on_the_results": {"notes": ["The zone's boundary is listed only where a wave doubles the cell. The softest mode there has 52% of its kinetic energy on Bi, 20% on O and 17% on Y, and moves the atoms mostly perpendicular to c.", "The remaining notes are on the crystal's structure and ground state.", "Without spin–orbit coupling, a wide gap in r²SCAN of an oxide of Bi is typically within about 10% of the measured edge of absorption."]}, "run_times": {"this_property": ["r²SCAN single point, 55 runs: from 8 s (12 atoms, 4×4×4 k-mesh) to 28 s (24 atoms, 32 k-points) on 4 vCPUs (AMD EPYC), summing to 17 min.", "r²SCAN DFPT permittivity and Born charges with their ground state (12 atoms, 4×4×4 k-mesh, further k-points of its own for the field's response): 25 s on 4 vCPUs (AMD EPYC).", "phonopy, phonon spectrum and thermal properties from given force constants (12 atoms): 2 s on 4 vCPUs (AMD EPYC).", "phonopy, phonon density of states from given force constants (12 atoms): 2 s on 4 vCPUs (AMD EPYC).", "phonopy, phonon dispersion from given force constants (12 atoms): 2 s on 4 vCPUs (AMD EPYC).", "Together these used 69 vCPU-minutes."]}}